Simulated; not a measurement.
{"formula": "CaBi6O4(PO4)4", "space_group": "P-1", "property": "electronic permittivity and Born charges", "method": {"name": "HSE06 perturbation theory, with the ions held, on the structure from r²SCAN", "program": "dft", "known_error": "In our tests of HSE06 on 19 crystals without moments, the electronic permittivity was typically 2% from the measured one, and at worst 35% too low."}, "notes": ["The indices and the reflectance, at normal incidence, hold well below the gap and above the vibrations, and the polarisability is by Clausius and Mossotti's relation. A single permittivity is a mean over directions, and the single index and the reflectance follow from the mean electronic permittivity. The principal indices are listed lowest first, and the birefringence is their spread.", "Tensors have x along a and y in the plane of a and b, and a Born tensor is that of the atom at its site's listed position, with a row for each direction of the field. An element's sites are numbered in the structure's order.", "The structure's stability wasn't tested in HSE06.", "The values leave out spin–orbit coupling.", "The remaining notes are on the crystal's structure and ground state.", "With spin–orbit coupling a gap in r²SCAN is usually too narrow, so it needn't be nearer the real one than the gap without."], "values": {"electronic_permittivity": 4.02, "refractive_index": 2.0, "principal_refractive_indices": [1.967, 2.016, 2.029], "birefringence": 0.062, "reflectance_below_the_gap": 0.112, "electronic_polarisability_Å3_per_formula_unit": 50.2, "electronic_permittivity_tensor": [[3.95, 0.09, -0.03], [0.09, 3.99, 0.01], [-0.03, 0.01, 4.11]], "born_charges_e": [{"site": "Ca", "mean": 2.57, "tensor": [[2.59, 0.11, 0.1], [-0.02, 2.46, 0.01], [0.06, -0.11, 2.66]]}, {"site": "Bi1", "mean": 4.33, "tensor": [[4.79, 0.21, 0], [0.35, 4.41, -0.42], [-0.18, -0.45, 3.79]]}, {"site": "Bi2", "mean": 4.4, "tensor": [[4.27, 0.16, -0.47], [0.21, 4.37, -0.05], [-0.23, 0.06, 4.55]]}, {"site": "Bi3", "mean": 4.73, "tensor": [[4.55, -0.12, 0.02], [0.15, 4.07, -0.3], [0.16, -0.14, 5.57]]}, {"site": "P1", "mean": 4.12, "tensor": [[4.44, 0.3, -0.13], [0.03, 4.35, 0.92], [-0.35, 0.04, 3.56]]}, {"site": "P2", "mean": 4.01, "tensor": [[3.77, 0.72, 0.03], [-0.71, 4.34, 0.2], [-0.13, 0.29, 3.92]]}, {"site": "O1", "mean": -2.23, "tensor": [[-1.93, -0.46, -0.75], [-0.33, -2.13, -0.55], [-0.66, -0.38, -2.63]]}, {"site": "O2", "mean": -2.15, "tensor": [[-2.89, -0.59, 0.69], [-0.52, -1.8, 0.5], [0.75, 0.6, -1.76]]}, {"site": "O3", "mean": -2.22, "tensor": [[-3.35, -0.81, 0.26], [-0.43, -1.76, 0.01], [0.24, 0.12, -1.53]]}, {"site": "O4", "mean": -2.28, "tensor": [[-1.18, -0.2, -0.27], [0.02, -3.62, -0.48], [-0.27, -0.36, -2.06]]}, {"site": "O5", "mean": -2.31, "tensor": [[-3.43, 0.47, 0.44], [0.6, -1.41, 0.09], [0.15, 0.24, -2.1]]}, {"site": "O6", "mean": -2.42, "tensor": [[-1.42, -0.17, -0.56], [-0.25, -2.7, -0.16], [-0.67, -0.02, -3.16]]}, {"site": "O7", "mean": -2.12, "tensor": [[-1.94, -0.15, 0.96], [0.19, -1.43, -0.22], [0.92, -0.23, -2.99]]}, {"site": "O8", "mean": -2.24, "tensor": [[-1.42, -0.01, -0.21], [0.14, -3.17, -0.67], [-0.15, -0.58, -2.14]]}, {"site": "O9", "mean": -2.65, "tensor": [[-2.38, 0.18, 0.45], [-0.07, -2.79, 0.58], [0.7, 0.46, -2.78]]}, {"site": "O10", "mean": -2.24, "tensor": [[-3.19, 0.41, -0.49], [0.64, -1.97, 0.54], [-0.31, 0.42, -1.58]]}]}, "structure": {"cell": {"a": 6.913, "b": 7.587, "c": 9.232, "alpha": 107.04, "beta": 93.77, "gamma": 112.47}, "sites": [["Ca", "1a", 0, 0, 0], ["Bi", "2i", 0.1895, 0.6973, 0.6748], ["Bi", "2i", 0.3372, 0.1327, 0.5123], ["Bi", "2i", 0.4315, 0.788, 0.0823], ["P", "2i", 0.0513, 0.2665, 0.7621], ["P", "2i", 0.3391, 0.3893, 0.2522], ["O", "2i", 0.0542, 0.7967, 0.4095], ["O", "2i", 0.1104, 0.8298, 0.146], ["O", "2i", 0.1205, 0.2432, 0.2692], ["O", "2i", 0.1491, 0.5008, 0.834], ["O", "2i", 0.225, 0.1846, 0.7603], ["O", "2i", 0.3192, 0.9079, 0.9015], ["O", "2i", 0.3446, 0.3136, 0.0794], ["O", "2i", 0.3589, 0.6086, 0.3078], ["O", "2i", 0.4472, 0.9713, 0.6349], ["O", "2i", 0.4798, 0.6212, 0.6483]], "relaxed_in": "r²SCAN", "starting_structure": "a measured one from the Crystallography Open Database"}, "ground_state": {"method": "r²SCAN", "program": "dft", "energy_above_hull_meV_per_atom": 0, "magnetic_order": "none"}, "notes_on_the_results": {"notes": ["The remaining notes are on the crystal's structure and ground state.", "Without spin–orbit coupling, a wide gap in r²SCAN of an oxide of Bi is typically within about 10% of the measured edge of absorption."]}, "run_times": {"this_property": ["HSE06 single point (31 atoms, 8 k-points): 24 s on 16 vCPUs (AMD EPYC).", "HSE06 DFPT permittivity and Born charges with their ground state (31 atoms, 8 k-points, further k-points of its own for the field's response): 3.0 min on 16 vCPUs (AMD EPYC).", "Together these used 55 vCPU-minutes."]}}